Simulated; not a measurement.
{"formula": "HfRhBi", "space_group": "F-43m", "property": "core-level shift in X-ray photoemission", "of": {"line": "Hf 4f", "reference": "hafnium, in space group 194"}, "method": {"name": "r²SCAN without spin–orbit coupling, with a core electron taken out of one atom in a supercell of 24 atoms, and the valence electrons relaxed (ΔSCF). Our own script subtracts the reference crystal's result", "program": "VASP 6.6.1, with our DFT code and pydefect 0.10.1 for a charged supercell's images", "known_error": "In our tests on 31 lines of mostly covalent crystals with a gap and no oxygen or halogen, it missed the measured shifts by 0.3 eV on average, usually too high, and by about 0.9 in diamond, AlN and ZnS, while in ionic oxides most shifts were about 1 eV too high."}, "notes": ["The hole leaves the supercell charged. The screening part includes a correction of +0.14 eV for its periodic images, with the electrons' permittivity of 18.5 that our DFT code gives in r²SCAN.", "Counted from the valence band's top, as the known error's measurements of such crystals are too, a shift tells as much of that top as of the atom's charge. Counted from the Fermi level, as most spectra are, the line would lie higher by up to that top's real distance from the conduction band. The top is r²SCAN's, whose error differs between kinds of state, so a small shift between two crystals with unlike tops may be the functional's.", "If the valence band's top is mainly of the p states of Bi, spin–orbit coupling would raise it, and the shift with it, by tenths of an eV.", "A positive shift is a higher binding energy than the reference's. The initial-state part is from the level's depth in the ground state, and the screening part is positive where the hole is screened less well than in the reference. Satellites, vibrations and surfaces are left out.", "The level's depth is from the crystal's own cell, and the screening part from two runs of the supercell with the same settings, with the hole and without. There the hole's atom is a species of its own, and the others may have softer PAW files.", "The reference was calculated at its measured structure.", "The remaining notes are on the crystal's structure and ground state.", "The ground state's two gaps alone don't show whether spin–orbit coupling has inverted the bands.", "Without spin–orbit coupling, the gap in r²SCAN of a compound of Pb, Bi or Po can be far wider than the real one, as it is in PbTe and Bi₂Te₃."], "structure": {"cell": {"a": 6.379}, "sites": [["Hf", "4a", 0, 0, 0], ["Rh", "4c", 0.25, 0.25, 0.25], ["Bi", "4b", 0.5, 0.5, 0.5]], "relaxed_in": "r²SCAN", "starting_structure": "a calculated one, made by putting other elements into a structure from the Materials Project or the Crystallography Open Database and relaxing it with the learned potential PET-OMat"}, "values": {"binding_energy_from_the_valence_band_top_eV": 15.14, "binding_energy_shift_eV": 0.94, "initial_state_part_eV": 0.68, "screening_part_eV": 0.25, "counted_from": "the valence band's top", "reference_counted_from": "the Fermi level"}, "ground_state": {"method": "r²SCAN", "program": "our DFT code", "energy_above_hull_meV_per_atom": 0, "magnetic_order": "none"}, "run_times": {"this_property": ["Our DFT code, r²SCAN DFPT permittivity and Born charges with their ground state (3 atoms, 8×8×8 k-mesh, 12×12×12 k-mesh for the density and further k-points of its own for the field's response): 39 s on 4 vCPUs (AMD EPYC).", "pydefect, image-charge correction: 2 s on 4 vCPUs (AMD EPYC).", "Its runs, timed or not, include those on its reference."]}}